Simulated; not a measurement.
{"formula": "TiV3Al2C2", "space_group": "P3m1", "property": "electric field gradients and quadrupole couplings", "method": {"name": "r²SCAN", "program": "dft", "known_error": "In our tests on 74 crystals, 83 quadrupole couplings of various elements lay typically 10% from the measured ones, and within 25% four times in five, though small ones can be far off."}, "notes": ["The gradients are for atoms at rest. Vzz is the tensor's principal value of largest size. A coupling is the size of eQVzz/h, for the isotope's tabulated quadrupole moment Q (Stone, IAEA, INDC(NDS)-0833, 2021). A site's number counts its element's sites in the structure's order."], "values": {"sites": {"Ti": {"Vzz_1e21_V_per_m2": 2.85, "asymmetry": 0.0, "isotope": "49Ti", "quadrupole_coupling_size_MHz": 17.0, "highest_NQR_line_MHz": 3.65}, "V1": {"Vzz_1e21_V_per_m2": 0.55, "asymmetry": 0.0, "isotope": "51V", "quadrupole_coupling_size_MHz": 0.694, "highest_NQR_line_MHz": 0.149}, "V2": {"Vzz_1e21_V_per_m2": 1.44, "asymmetry": 0.0, "isotope": "51V", "quadrupole_coupling_size_MHz": 1.81, "highest_NQR_line_MHz": 0.388}, "V3": {"Vzz_1e21_V_per_m2": 0.85, "asymmetry": 0.0, "isotope": "51V", "quadrupole_coupling_size_MHz": 1.06, "highest_NQR_line_MHz": 0.228}, "Al1": {"Vzz_1e21_V_per_m2": -3.6, "asymmetry": 0.0, "Vzz_axis": "along c", "isotope": "27Al", "quadrupole_coupling_size_MHz": 12.8, "highest_NQR_line_MHz": 3.83}, "Al2": {"Vzz_1e21_V_per_m2": -3.66, "asymmetry": 0.0, "Vzz_axis": "along c", "isotope": "27Al", "quadrupole_coupling_size_MHz": 13.0, "highest_NQR_line_MHz": 3.89}, "C1": {"Vzz_1e21_V_per_m2": 0.14, "asymmetry": 0.0}, "C2": {"Vzz_1e21_V_per_m2": 0.16, "asymmetry": 0.0}}}, "structure": {"cell": {"a": 2.919, "c": 13.302}, "sites": [["Ti", "1a", 0, 0, 0], ["V", "1a", 0, 0, 0.3344], ["V", "1b", "1/3", "2/3", 0.5012], ["V", "1b", "1/3", "2/3", 0.8249], ["Al", "1a", 0, 0, 0.6629], ["Al", "1b", "1/3", "2/3", 0.1729], ["C", "1c", "2/3", "1/3", 0.4176], ["C", "1c", "2/3", "1/3", 0.9079]], "relaxed_in": "r²SCAN", "starting_structure": "a calculated one, made by putting other elements into a structure from the Materials Project or the Crystallography Open Database and relaxing it with the learned potential PET-OMat"}, "ground_state": {"method": "r²SCAN", "program": "dft", "energy_above_hull_meV_per_atom": 5, "magnetic_order": "none"}, "notes_on_the_results": {"notes": ["By Löwdin's projections, Al1's p orbital along the axis of Vzz holds 1.00 electrons, and the two across it 0.71 each on average; Al2's p orbital along the axis of Vzz holds 1.02 electrons, and the two across it 0.71 each on average. These counts move charge from anions to cations, so they compare only between sites with like neighbours, and to about 0.03 electron. In our tests such counts followed large changes of a gradient, but not always those of about 10%.", "At Ti, V1, V2, V3, C1 and C2, a coarser mesh of k-points may change the gradient by up to a quarter, or by 0.04 × 10²¹ V/m² where it is small."]}, "run_times": {"this_property": ["r²SCAN single point with electric field gradients, 2 runs (8 atoms): 13 s (2,420 k-points) and 19 s (4,500 k-points) on 16 vCPUs (AMD EPYC).", "r²SCAN single point (8 atoms, 972 k-points): 19 s on 4 vCPUs (AMD EPYC).", "Together these used 9.8 vCPU-minutes."]}}